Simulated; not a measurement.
{"material": "amorphous SiO₂/largely crystalline HfO₂ with an oxide layer of 75% Be and 25% Ga", "family": "dipole layers between amorphous silica and largely crystalline hafnia", "design": {"dopant": "Ga", "codopant": "Be", "share": 75}, "added_cations_1e14_per_cm2": {"Be": 5.44, "Ga": 1.81}, "method": "Learned potentials made this structure. NEP89 quenched the two films, and PET-MAD relaxed them, and then, with every mass set to 25 u, melted the middle of the stack at 5000 K, held it at 3200 K for 4.5 ps, cooled it to 1400 K in 9 ps and then to 100 K, and relaxed it. r²SCAN at 500 eV (PAW, Γ point, dipole correction) then relaxed it for up to 12 steps, towards 0.12 eV/Å. Atoms tagged 0 stayed where the potentials put them, and those tagged 2 moved as one body. The undoped stacks' and crystalline oxides' values were calculated beforehand in the DFT code, with the same PAW files. A threshold shift is the vacuum step of a blank, which is the same stack with a layer of HfO₂, less this stack's.", "check_against_measurements": "This method missed its check: for six elements, differences between mean shifts were 0.32 V off, where 0.25 was allowed and predicting no change gives 0.44. That supports a large change's direction, and not its size. The other quantities are unchecked. No measured shift was compared for Be. No measured shift was compared for Ga.", "limits": "There is no silicon channel, gate metal or fixed charge, and the layer was put at the interface by hand. The potentials have no explicit long-range electrostatics. PET-MAD's energies favour large dipoles more than r²SCAN's do, so it probably exaggerates differences between layers. The slab's free faces can set its gap. The melt's height is fixed by an assumed volume for each oxide, which the added thickness mostly repeats.", "note": "This is one small glass. Its step scatters from glass to glass by 0.6 to 1.2 V, depending on the layer, so only the mean of many is a prediction. A state's shares are as the DFT code divides it among the atoms, and another division would give other shares.", "zero_of_the_shifts": "The blank only adds HfO₂ to HfO₂, which should shift nothing, yet its vacuum step lies 0.26 ± 0.05 V from that of the stack with no layer, for an unknown cause. So the zero of these shifts is unsure by about that much, and those from the blank were mostly more negative than the measured ones.", "threshold_shift_of_all_cells_V": {"mean": 0.144, "standard_error": 0.078, "cells": 127, "mean_from_the_stack_with_no_layer": 0.412}, "r2SCAN": {"vacuum_step_hafnia_less_silica_eV": -1.059, "slab_gap_eV": 4.095, "highest_filled_state_shares": {"O": 0.95, "Si": 0.0, "Hf": 0.05, "Be": 0.0, "Ga": 0.0}, "lowest_empty_state_shares": {"O": 0.51, "Si": 0.02, "Hf": 0.25, "Be": 0.02, "Ga": 0.19}, "threshold_shift_V": -0.441, "largest_force_left_eV_per_angstrom": 0.091, "dopants": {"Be": {"effective_coordination_number": 3.27, "oxygen_bond_angstrom": 1.587, "share_of_its_oxygens_on_Si": 0.47, "share_of_its_oxygens_on_Hf": 0.47}, "Ga": {"effective_coordination_number": 3.98, "oxygen_bond_angstrom": 1.844, "share_of_its_oxygens_on_Si": 0.25, "share_of_its_oxygens_on_Hf": 0.75}}, "Si_O_Si_bridges": 41, "oxygens_on_one_Si": 14, "O_O_bonds": 0}, "structure_from_the_learned_potentials": {"cell_angstrom": [10.5, 10.5, 28.0], "elements": "O Si O O O O Si O O O Si O O O Si O O Si O Si O Si O O O Si O Si Si O Si Si O O O O Si O O O O O Si O O O O O Si Si Si Si O O O O O O O O Si O O Si Si Si O O Si O Si O O Hf O Hf Hf Hf Hf O Hf O Hf Hf O O Hf O Hf O Hf O Hf O O Hf O O O Hf O Hf O O O O O O O O O O Hf O O O O O O O O O O O Hf Hf Hf O Hf O O Hf O O O O Hf O Hf O Hf O O O Be O O Be O O O Ga O O Be O Be Be O Be Ga", "tags": "01010000100110100100010101110100001000111101111011010101101111101001001111221122122112121211222211111221222112212122211112221221111212111222212111111111111111111", "positions_angstrom": [[2.121, 7.28, 5.294], [6.35, 8.5, 10.035], [10.264, 1.556, 8.03], [0.96, 4.64, 11.164], [2.691, 8.242, 7.784], [8.355, 8.876, 6.849], [4.831, 10.38, 6.178], [0.05, 10.174, 6.069], [6.504, 1.311, 12.901], [6.27, 8.581, 8.417], [0.687, 0.964, 6.806], [1.288, 7.083, 12.576], [1.214, 2.185, 10.026], [10.127, 7.461, 5.666], [1.606, 8.247, 11.468], [0.096, 8.623, 8.081], [5.405, 4.219, 6.444], [4.837, 5.932, 10.154], [1.073, 3.748, 7.634], [0.381, 2.865, 8.789], [3.674, 9.359, 5.6], [9.889, 4.311, 10.866], [3.021, 3.514, 5.771], [7.736, 7.736, 10.354], [0.8, 4.905, 5.311], [6.542, 1.81, 17.143], [5.592, 4.974, 11.235], [5.969, 5.217, 12.787], [0.868, 6.426, 5.878], [4.946, 6.129, 13.648], [1.425, 3.586, 6.059], [3.498, 0.993, 8.401], [4.831, 1.484, 5.704], [4.603, 10.494, 7.771], [6.253, 3.851, 13.607], [6.742, 6.724, 6.687], [9.913, 8.779, 6.619], [4.023, 2.496, 8.003], [3.389, 0.768, 9.973], [0.609, 9.517, 11.724], [6.683, 8.524, 16.518], [9.234, 5.769, 10.807], [6.857, 8.356, 6.931], [3.264, 5.808, 10.522], [2.654, 4.593, 12.969], [9.71, 3.774, 9.365], [5.18, 7.481, 10.478], [1.055, 6.288, 7.497], [2.567, 4.603, 11.353], [8.338, 6.844, 11.518], [1.317, 7.613, 8.387], [10.144, 10.288, 12.76], [0.813, 2.128, 5.656], [2.609, 1.442, 12.375], [2.126, 0.716, 7.548], [0.81, 3.6, 14.629], [3.331, 3.313, 10.766], [6.137, 9.443, 5.935], [7.371, 6.043, 12.639], [1.379, 7.618, 9.996], [7.078, 10.359, 12.434], [9.272, 3.279, 11.877], [6.429, 1.957, 15.505], [5.452, 5.758, 7.058], [6.859, 2.41, 14.049], [3.242, 7.932, 6.266], [4.287, 6.706, 6.451], [6.34, 9.777, 11.083], [4.372, 2.923, 6.46], [5.309, 5.519, 8.664], [2.596, 1.874, 10.847], [3.128, 8.611, 11.873], [4.037, 4.711, 19.08], [0.32, 5.999, 17.353], [2.507, 3.453, 20.684], [4.258, 4.867, 21.17], [2.387, 3.579, 18.521], [9.74, 8.862, 18.525], [4.257, 10.114, 21.184], [6.012, 5.979, 20.89], [5.869, 4.873, 18.325], [9.506, 3.449, 20.688], [0.757, 4.864, 21.17], [2.167, 2.175, 14.154], [2.224, 0.758, 15.52], [2.507, 0.727, 20.888], [9.313, 3.284, 18.523], [4.256, 8.74, 22.656], [3.582, 7.89, 13.662], [7.753, 3.492, 22.643], [3.928, 4.95, 15.472], [10.433, 9.712, 16.792], [9.508, 2.198, 22.272], [2.507, 8.701, 20.7], [4.254, 3.495, 22.641], [0.758, 10.113, 21.184], [9.779, 9.468, 14.135], [0.444, 6.864, 15.533], [3.708, 3.102, 14.947], [1.084, 5.657, 13.885], [5.529, 5.415, 16.477], [7.759, 4.865, 21.174], [0.757, 6.299, 22.701], [2.099, 8.973, 14.507], [4.258, 1.056, 22.7], [6.004, 3.455, 20.686], [6.005, 8.702, 20.7], [3.052, 1.842, 18.04], [8.087, 2.003, 17.674], [0.758, 1.055, 22.702], [0.76, 3.493, 22.641], [2.29, 4.893, 16.909], [2.508, 7.446, 22.279], [0.585, 4.686, 18.997], [7.763, 6.299, 22.704], [9.507, 0.722, 20.893], [6.01, 0.727, 20.89], [9.501, 4.402, 16.776], [0.523, 2.285, 18.026], [7.022, 9.362, 13.76], [9.019, 7.232, 17.516], [9.509, 5.977, 20.886], [9.506, 8.698, 20.699], [4.257, 6.3, 22.699], [5.991, 9.151, 18.399], [7.756, 10.112, 21.186], [6.008, 2.203, 22.271], [0.842, 10.06, 19.113], [1.609, 0.616, 17.518], [5.922, 0.388, 17.463], [4.192, 9.825, 19.148], [2.508, 2.203, 22.27], [8.229, 7.358, 14.951], [2.506, 5.979, 20.885], [4.747, 7.411, 18.388], [2.772, 6.438, 14.818], [2.996, 8.255, 18.68], [7.758, 1.054, 22.705], [9.509, 7.445, 22.279], [0.758, 8.74, 22.656], [6.009, 7.448, 22.281], [7.801, 4.704, 19.011], [7.753, 8.739, 22.657], [2.724, 9.326, 17.034], [6.093, 9.084, 15.157], [4.559, 9.185, 14.854], [9.555, 5.267, 13.909], [9.468, 2.238, 12.89], [8.517, 2.528, 14.184], [1.0, 7.47, 18.48], [0.146, 1.27, 13.195], [9.522, 3.824, 15.055], [5.727, 3.046, 17.759], [9.031, 7.675, 12.683], [8.568, 6.429, 13.82], [7.899, 9.61, 19.002], [3.068, 9.76, 15.528], [8.451, 8.54, 13.945], [8.665, 0.097, 12.094], [7.926, 7.591, 16.396], [0.498, 8.733, 15.348]]}, "structure_after_r2SCAN": {"cell_angstrom": [10.5, 10.5, 28.0], "elements": "O Si O O O O Si O O O Si O O O Si O O Si O Si O Si O O O Si O Si Si O Si Si O O O O Si O O O O O Si O O O O O Si Si Si Si O O O O O O O O Si O O Si Si Si O O Si O Si O O Hf O Hf Hf Hf Hf O Hf O Hf Hf O O Hf O Hf O Hf O Hf O O Hf O O O Hf O Hf O O O O O O O O O O Hf O O O O O O O O O O O Hf Hf Hf O Hf O O Hf O O O O Hf O Hf O Hf O O O Be O O Be O O O Ga O O Be O Be Be O Be Ga", "tags": "01010000100110100100010101110100001000111101111011010101101111101001001111221122122112121211222211111221222112212122211112221221111212111222212111111111111111111", "positions_angstrom": [[2.121, 7.28, 5.294], [6.409, 8.601, 10.031], [10.264, 1.556, 8.03], [1.05, 4.904, 10.427], [2.691, 8.242, 7.784], [8.355, 8.876, 6.849], [4.831, 10.38, 6.178], [0.05, 10.174, 6.069], [6.612, 1.479, 12.813], [6.27, 8.581, 8.417], [0.687, 0.964, 6.806], [1.286, 7.162, 12.538], [1.208, 2.202, 10.041], [10.127, 7.461, 5.666], [1.621, 8.334, 11.443], [0.096, 8.623, 8.081], [5.405, 4.219, 6.444], [4.928, 5.98, 10.166], [1.073, 3.748, 7.634], [0.381, 2.865, 8.789], [3.674, 9.359, 5.6], [9.994, 4.501, 10.675], [3.021, 3.514, 5.771], [7.853, 7.964, 10.366], [0.8, 4.905, 5.311], [6.589, 2.035, 17.082], [5.669, 4.993, 11.228], [6.021, 5.337, 12.766], [0.868, 6.426, 5.878], [4.959, 6.231, 13.588], [1.425, 3.586, 6.059], [3.498, 0.993, 8.401], [4.831, 1.484, 5.704], [4.603, 10.494, 7.771], [6.378, 4.002, 13.601], [6.742, 6.724, 6.687], [9.913, 8.779, 6.619], [4.023, 2.496, 8.003], [3.4, 0.809, 9.976], [0.662, 9.633, 11.687], [6.713, 8.783, 16.492], [9.202, 5.892, 10.686], [6.857, 8.356, 6.931], [3.369, 5.948, 10.567], [2.217, 4.525, 12.703], [9.606, 3.682, 9.347], [5.335, 7.507, 10.531], [1.055, 6.288, 7.497], [2.492, 4.71, 11.113], [8.399, 6.984, 11.491], [1.317, 7.613, 8.387], [10.185, 10.441, 12.683], [0.813, 2.128, 5.656], [2.724, 1.591, 12.356], [2.126, 0.716, 7.548], [0.793, 3.732, 14.727], [3.326, 3.418, 10.619], [6.137, 9.443, 5.935], [7.393, 6.218, 12.604], [1.396, 7.686, 9.988], [7.132, 10.502, 12.349], [9.75, 3.644, 11.968], [6.526, 2.063, 15.432], [5.452, 5.758, 7.058], [6.966, 2.546, 13.987], [3.242, 7.932, 6.266], [4.287, 6.706, 6.451], [6.34, 9.922, 11.024], [4.372, 2.923, 6.46], [5.309, 5.519, 8.664], [2.635, 1.963, 10.814], [3.15, 8.697, 11.827], [4.091, 4.907, 19.061], [0.314, 6.247, 17.366], [2.544, 3.68, 20.672], [4.295, 5.094, 21.158], [2.406, 3.799, 18.532], [9.784, 9.118, 18.504], [4.294, 10.341, 21.171], [6.049, 6.206, 20.878], [5.925, 5.097, 18.322], [9.543, 3.676, 20.676], [0.794, 5.092, 21.158], [2.208, 2.417, 14.069], [2.297, 0.974, 15.429], [2.544, 0.954, 20.875], [9.352, 3.492, 18.533], [4.293, 8.968, 22.643], [3.602, 8.013, 13.619], [7.79, 3.719, 22.631], [3.96, 5.17, 15.59], [10.466, 9.935, 16.744], [9.545, 2.426, 22.26], [2.544, 8.928, 20.688], [4.291, 3.722, 22.629], [0.795, 10.34, 21.171], [9.818, 9.647, 14.077], [0.504, 7.065, 15.544], [3.725, 3.426, 14.811], [1.04, 5.77, 13.884], [5.604, 5.73, 16.499], [7.796, 5.092, 21.161], [0.794, 6.526, 22.689], [2.137, 9.104, 14.474], [4.295, 1.283, 22.688], [6.042, 3.682, 20.674], [6.042, 8.929, 20.688], [3.088, 2.098, 17.961], [8.124, 2.241, 17.626], [0.795, 1.282, 22.69], [0.797, 3.72, 22.629], [2.333, 5.132, 16.938], [2.545, 7.673, 22.267], [0.606, 4.912, 18.99], [7.8, 6.526, 22.692], [9.544, 0.949, 20.88], [6.046, 0.954, 20.878], [9.507, 4.637, 16.821], [0.555, 2.501, 18.009], [7.064, 9.517, 13.682], [9.044, 7.485, 17.502], [9.546, 6.204, 20.874], [9.543, 8.926, 20.687], [4.294, 6.527, 22.687], [6.018, 9.405, 18.375], [7.793, 10.34, 21.173], [6.045, 2.43, 22.259], [0.91, 10.301, 19.072], [1.661, 0.857, 17.437], [5.935, 0.653, 17.484], [4.21, 10.076, 19.129], [2.545, 2.43, 22.257], [8.243, 7.585, 14.937], [2.543, 6.206, 20.873], [4.748, 7.672, 18.374], [2.787, 6.483, 14.694], [3.012, 8.526, 18.664], [7.795, 1.281, 22.693], [9.546, 7.672, 22.267], [0.795, 8.967, 22.643], [6.046, 7.675, 22.269], [7.842, 4.918, 19.013], [7.79, 8.966, 22.645], [2.759, 9.554, 16.979], [6.128, 9.245, 15.092], [4.596, 9.31, 14.792], [9.518, 5.447, 14.022], [9.691, 2.53, 12.914], [8.62, 2.701, 14.117], [1.012, 7.713, 18.481], [0.218, 1.41, 13.109], [9.51, 3.99, 15.133], [5.774, 3.321, 17.596], [9.116, 7.763, 12.682], [8.57, 6.615, 13.831], [7.932, 9.842, 18.988], [3.099, 9.943, 15.458], [8.501, 8.72, 13.895], [8.715, 0.168, 11.983], [7.943, 7.835, 16.381], [0.524, 8.927, 15.317]]}, "run_times": ["melt and quench of 2 cells with the learned potential PET-MAD, 64 runs (161 atoms): 1,880 to 5,848 s each on 4 vCPUs (AMD EPYC, Intel Xeon).", "r²SCAN relaxation, 127 runs (161 atoms): 128 to 845 s each on 16 vCPUs (AMD EPYC, Intel Xeon).", "HSE06 single point, 4 runs (161 atoms): 317 to 617 s each on 16 vCPUs (AMD EPYC)."]}